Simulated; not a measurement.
{"formula": "NaRa4B3N6", "space_group": "Im-3m", "property": "relaxed structure and formation energy", "method": {"name": "r²SCAN", "program": "dft", "known_error": "On compounds other than oxides and halides in our tests, it missed measured formation enthalpies by 0.06 eV per atom and volumes by 1.6% on average."}, "notes": ["A learned potential took the relaxation's first steps, and DFT finished it. No distortion of lower symmetry was looked for, except any that an order of spins or orbitals brings, so the crystal may be unstable against one.", "The values with spin–orbit coupling rest on a further run, with no atom moved. All the others leave it out.", "The hull is built from a list of measured and predicted phases of these elements, in the same method. Most of those were relaxed by a learned potential and then loosely by DFT, which in a few left the potential's cell as it was.", "The formation energy is relative to bcc Na, bcc Ra, α-rhombohedral B and N₂ molecules.", "Our list of phases has no other structure of this formula, so none was compared.", "Nearly all the compounds of Ra from which the hull is built are copies of like elements' compounds, so a missing competing phase is likelier than usual.", "Radium has no stable isotope, so this crystal is radioactive.", "The gap in r²SCAN is typically 20 to 30% too narrow, by our tests.", "With spin–orbit coupling a gap in r²SCAN is usually too narrow, so it needn't be nearer the real one than the gap without."], "values": {"formation_energy_eV_per_atom": -1.058, "energy_above_hull_meV_per_atom": 0, "cohesive_energy_eV_per_atom": 4.93, "band_gap_eV": 1.93, "gap_is_direct": false, "least_direct_gap_eV": 3.06, "density_g_per_cm3": 6.49, "volume_Å3_per_atom": 19.06, "magnetic_order": "none", "formation_energy_with_spin_orbit_eV_per_atom": -1.06, "band_gap_with_spin_orbit_eV": 1.74, "least_direct_gap_with_spin_orbit_eV": 2.86, "dimensions_of_bonding": 3, "is_polar": false, "nearest_neighbours_Å": {"B–N": 1.35, "Na–N": 2.71, "Ra–N": 2.95}, "neighbours": {"Na": "6 N at 2.71 Å [NaN₆ octahedron]", "Ra": "6 N at 2.95 Å [RaN₆ octahedron, angles 81 to 99°]", "B": "2 N at 1.35 Å (180° apart)", "N": "1 B at 1.35 Å, 1 Na at 2.71 Å and 4 Ra at 2.95 Å"}, "shortest_distances_of_other_pairs_Å": {"Na–Ra": 3.51}, "lowest_mixture_of_other_formulas": [{"formula": "Ra3B2N4", "space_group": "P2_12_12_1", "share_of_atoms": 0.857, "formation_energy_eV_per_atom": -1.095, "structure_is_by_analogy": true}, {"formula": "Na3BN2", "space_group": "P2_1/c", "share_of_atoms": 0.143, "formation_energy_eV_per_atom": -0.646, "structure_is_from": "the Materials Project"}], "energy_above_that_mixture_meV_per_atom": -27}, "structure": {"cell": {"a": 8.112}, "sites": [["Na", "2a", 0, 0, 0], ["Ra", "8c", 0.25, 0.25, 0.25], ["B", "6b", 0, 0.5, 0.5], ["N", "12e", 0.3335, 0, 0]], "relaxed_in": "r²SCAN", "before_relaxation": {"source": "a calculated one, made by putting other elements into a structure from the Materials Project or the Crystallography Open Database, with its cell estimated from like compounds, by learned potentials and a fit to DFT's volumes", "space_group": "Im-3m", "cell": {"a": 8.144}, "sites": [["Na", "2a", 0, 0, 0], ["Ra", "8c", 0.25, 0.25, 0.25], ["B", "6b", 0, 0.5, 0.5], ["N", "12e", 0.333, 0, 0]]}}, "notes_on_the_results": {"notes": ["Through its 6 N, Na shares faces with 8 Ra. Through its 6 N, Ra shares faces with 2 Na, edges with 6 Ra, and corners with 6 Ra (Ra–N–Ra 153°). That count leaves out B.", "The relaxed crystal is itself among the listed phases, one built by analogy with a form of NaBa₄B₃N₆.", "No moments survive from a start with parallel spins.", "The band gap is indirect, from H to Γ. The least direct gap lies at H."]}, "run_times": {"relaxation_and_ground_state": ["The learned potential PET-MAD, first guess at the structure, which DFT may not use (14 atoms): 11 s on 4 vCPUs (AMD EPYC).", "r²SCAN single point, 3 runs (14 atoms): from 6 s (3×3×3 k-mesh) to 18 s (32 k-points, spin-polarised) on 4 vCPUs (AMD EPYC), summing to 32 s.", "r²SCAN relaxation (14 atoms, 32 k-points, 5 steps): 25 s on 4 vCPUs (AMD EPYC).", "r²SCAN single point with band energies, 2 runs (14 atoms, 32 k-points): 6 s (bands at 4 k-points) and 10 s (bands at 19 k-points) on 4 vCPUs (AMD EPYC).", "r²SCAN+SOC single point with band energies, 2 runs (14 atoms, 3×3×3 k-mesh): 20 s (bands at 7 k-points) and 55 s (with a search for the band edges over many further k-points) on 16 vCPUs (AMD EPYC).", "Together these used 26 vCPU-minutes."]}}